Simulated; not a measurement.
{"formula": "HgFeCl14", "space_group": "C2", "property": "altermagnetism and spin splitting", "method": {"name": "r²SCAN+rVV10", "program": "dft", "known_error": "Its classing of a given order agreed with a second analysis for all 137 antiferromagnets in our tests, so it is as sure as the calculated order and structure."}, "notes": ["In the calculated order, spins are opposed in all of the Fe–Fe pairs at 7.40 Å and in none at 9.06 Å. The real crystal's pattern can be another.", "The values leave out spin–orbit coupling.", "The remaining notes are on the crystal's structure and ground state.", "DFT overbinds the Cl₃⁻ ion. In our test of the free ion, Cl⁻ and Cl₂ bind by 1.07 eV in CCSD(T), but by 1.50 in r²SCAN and 1.29 in HSE06. So a crystal that holds it can seem more stable than it is, by about that difference for each ion. In our tests on three salts of Br₃⁻ and I₃⁻, which are measured from the solid halogens, r²SCAN and HSE06 differed by under 0.1 eV, against 0.6 to 0.7 for those of F₃⁻.", "Without a U, the gap in r²SCAN+rVV10 of a compound with moments on an open d shell can be several times too narrow.", "r²SCAN+rVV10 can choose the wrong magnetic order, or give one to a crystal that really has none."], "caution": "The crystal's structure or ground state is in some doubt; see the notes after the results.", "structure": {"cell": {"a": 12.395, "b": 13.213, "c": 7.401, "beta": 124.59}, "sites": [["Hg", "2a", 0, 0, 0], ["Fe", "2a", 0, 0.5485, 0], ["Cl", "2b", 0, 0.3622, 0.5], ["Cl", "2b", 0, 0.8672, 0.5], ["Cl", "4c", 0.0439, 0.6151, 0.2941], ["Cl", "4c", 0.076, 0.8596, 0.8618], ["Cl", "4c", 0.1809, 0.4792, 0.1084], ["Cl", "4c", 0.1823, 0.241, 0.3214], ["Cl", "4c", 0.202, 0.3616, 0.5636], ["Cl", "4c", 0.1813, 0.1238, 0.098]], "relaxed_in": "r²SCAN+rVV10", "starting_structure": "a calculated one from the Alexandria database"}, "values": {"is_altermagnet": false, "largest_spin_moment_within_a_sphere_μB": 3.1}, "ground_state": {"method": "r²SCAN+rVV10", "program": "dft", "energy_above_hull_meV_per_atom": 147, "magnetic_order": "antiferromagnetic"}, "notes_on_the_results": {"notes": ["It isn't an altermagnet, since a translation takes one spin's atoms to the other's, which makes the two spins' bands the same at every k-point. None of the orders that were searched is one.", "The remaining notes are on the crystal's structure and ground state.", "The crystal's relaxation moved far from the starting structure.", "Started from a learned potential's guess instead, DFT relaxes the crystal into another form, with space group C2 and 30.15 Å³ per atom, which is 8 meV per atom lower, and which the energy above the hull doesn't count.", "The spins lie 7.4 Å or more apart and hardly couple, so they would be paramagnetic at all but the lowest temperatures."]}}